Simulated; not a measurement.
{"step": "Zr(CH3O)(MeCp)(CH3)* → Zr(MeCp)(CH3)* + CH3O*", "abbreviations": {"MeCp": "methylcyclopentadienyl, C6H7"}, "face": "ZrSi₂(021)", "about": "Part of a network of reactions for the thermal atomic layer deposition of ZrSi2 on itself. The slab was cut from the crystal at rev-vdW-DF2's lattice (a = 3.698, b = 14.789, c = 3.674 Å), and is 8.9 Å thick, with its lowest 56% of atoms held and Si outermost. In rev-vdW-DF2 it had the lowest surface energy, by only 2.8%, of 36 endings of 9 low-index faces that aren't polar, each in its smallest cell, at chemical potentials midway between those of the film's equilibria with its two neighbouring solids. In rev-vdW-DF2's tests of this slab with Cl, CO and an adatom, a finer k-mesh than the energies' moved an energy of adsorption by up to 0.02 eV (1.3%), a wider cell (where the site was the same) by 0.03 eV (2.3%), and more held layers by 0.10 eV (7.1%), where the percentages are of those energies' mean size. By rev-vdW-DF2's static energies this ending would take up more Si even at the film's Si-poor limit, so a lone fragment here binds to a face that would probably be partly covered.", "method": "Plane-wave PAW DFT in our DFT code. rev-vdW-DF2 made the structures and vibrations, from starts that learned potentials proposed, and r²SCAN+rVV10, optB88-vdW and RPBE are single points on those structures. optB88-vdW is close kin to rev-vdW-DF2, so their agreement shows little, and RPBE has no dispersion, so it binds large fragments too weakly. A star marks what is adsorbed. Each fragment is alone in its cell on a clean face, where a film that grows is crowded and rough. Energies are electronic, with no zero-point energy unless they say so. The slab is Zr30Si60, with its lowest 50 atoms held, in a cell of 1.53 nm² by 27.5 Å, with a dipole correction. Its k-mesh is 2×2 shifted for structures and 2×2 shifted for energies, which are extrapolated from a Gaussian smearing of 0.2 eV. Each energy had a search for lower electronic states. rev-vdW-DF2's also tested for a magnet, and the other methods have spin only where it found one. Wavenumbers are with the slab held still, so by the reduced mass the stretch of a bond to one of its atoms is too low, by up to about half where that atom is much the lighter. Reactants and products are each at their lowest found, and apart, from runs that aren't among those timed here. Atoms count as bonded within 1.22 times the sum of their covalent radii plus 0.1 Å, and hollows of different stacking aren't told apart.", "search": "The learned potential PET-MAD began 18 scans and 40 guesses with the bonds half made, and refined the lowest, which it also tried at 24 other places. Another learned potential climbed from 32 copies of the lowest tops. DFT tried 3 of the lowest paths, and a lower one may exist. Moves between sites and conformers are taken to be faster than the step. One calculator jumped between all these structures, which is the likely cause of any warning on its trajectory's energy.", "known_errors": ["Against 15 barriers of small molecules on Ru, Rh, Ir and NiAl, derived from measurements (three are those of functionals that match molecular beams, one of them RPBE), the mean absolute error was 0.41 eV (46% of the mean size) in rev-vdW-DF2, 0.50 (55%) in r²SCAN+rVV10, 0.35 (39%) in optB88-vdW and 0.16 (18%) in RPBE. On average rev-vdW-DF2 put the 7 from the gas 0.56 eV (77%) too low, the 5 splittings on the surface 0.29 eV (31%) too low and the 3 recombinations 0.28 eV (22%) too high. In rev-vdW-DF2, 29 differences between them of over 0.2 eV (0.87 on average) were 58% off, and 86% had the right sign. So rev-vdW-DF2 missed our pass mark (0.2 eV and 25%, with differences under 50% off and 85% right in sign). RPBE met it. Trends between faces are barely tested. No measured case had a halogen, a precursor or a large ligand, or was on Mo or a silicide.", "In all 26 whole reactions that were checked against tabulated enthalpies (of metal halides, carbonyls and RuO₄), all four methods put the way from the gaseous precursor to the film too far uphill, by a mean 1.6 to 1.9 eV a molecule (47% to 57% of the mean size). Their spread doesn't show this error, and how it's shared among the steps is unknown.", "A random 162 steps were searched again on PET-MAD alone, about three times as hard and from another seed. In rev-vdW-DF2 its top was over 0.1 eV lower (about 14% of a typical barrier) in 24, and that much higher in 11. Only 10 of the lower ones were converged saddles that lead to the products, and those were at most 0.5 eV lower.", "As a test of the program alone, VASP made r²SCAN+rVV10 single points on the same structures for 1099 steps of smaller fragments without spin. Its barriers differed from our DFT code's by a mean 0.004 eV (0.6% of their mean size), and by at most 0.03."], "outcome": "The top is a saddle that was converged on DFT's forces, with a negative curvature along its mode. DFT relaxations from its two sides gave the structures before and after it. Those could stop at 0.05 eV/Å, so either may be a shelf and no true minimum.", "top_above_the_reactants_eV": {"rev-vdW-DF2": 0.74, "r²SCAN+rVV10": 0.77, "optB88-vdW": 0.76, "RPBE": 0.49, "range": "0.28 eV, 41% of their mean size (0.03 eV without RPBE)"}, "reaction_energy_eV": {"rev-vdW-DF2": -0.24, "r²SCAN+rVV10": -0.31, "optB88-vdW": -0.16, "RPBE": -0.35, "range": "0.19 eV, 72% of their mean size (0.15 eV without RPBE)", "signs": "agree"}, "rates": {"about": "By transition-state theory, at kT/h over the highest in free energy of the top and the two sides, with no tunnelling, diffusion or count of equivalent paths. Where two fragments meet, a constant is per site, and is to be multiplied by both coverages. The adsorbate's atoms vibrate harmonically on a rigid slab, with imaginary modes and those under 50 cm⁻¹ raised to that, which understates the entropy of what is loosely bound.", "°C": [200, 300, 400], "forward": {"rev-vdW-DF2_zero_point_change_to_the_top_eV": -0.01, "rev-vdW-DF2_prefactor_over_the_top_at_300_°C_per_s": "1.0e+13", "log10_rate_constant_per_s": {"rev-vdW-DF2": [5.2, 6.6, 7.6], "r²SCAN+rVV10": [4.9, 6.3, 7.3], "optB88-vdW": [4.9, 6.4, 7.4], "RPBE": [7.9, 8.8, 9.4], "range": [3.0, 2.5, 2.1], "range_without_RPBE": [0.3, 0.3, 0.3]}}, "backward": {"rev-vdW-DF2_zero_point_change_to_the_top_eV": -0.01, "rev-vdW-DF2_prefactor_over_the_top_at_300_°C_per_s": "3.8e+12", "log10_rate_constant_per_s": {"rev-vdW-DF2": [2.3, 4.1, 5.4], "r²SCAN+rVV10": [1.2, 3.2, 4.6], "optB88-vdW": [2.8, 4.5, 5.8], "RPBE": [3.7, 5.3, 6.4], "range": [2.5, 2.1, 1.8], "range_without_RPBE": [1.6, 1.3, 1.2]}}}, "in_rev-vdW-DF2": {"apart": {"Zr(CH3O)(MeCp)(CH3)*": "Zr to 3 Si and 3 Zr; C to 1 Zr; H to 1 Zr; O to 1 Zr", "Zr(MeCp)(CH3)*": "Zr to 3 Si and 3 Zr; C to 1 Zr; H to 1 Zr", "CH3O*": "O to 1 Si and 1 Zr"}, "along_the_path": {"before": {"eV_against_the_top_on_the_structures_mesh": -0.07, "parting_Zr1–O23_Å": 2.31, "bonded": "Zr to 4 Si and 2 Zr; C to 1 Zr; H to 1 Zr; O to 1 Si"}, "top": {"eV_against_the_top_on_the_structures_mesh": 0.0, "parting_Zr1–O23_Å": 2.81, "bonded": "Zr to 4 Si and 2 Zr; C to 1 Zr; H to 1 Zr; O to 1 Si"}, "after": {"eV_against_the_top_on_the_structures_mesh": -0.17, "parting_Zr1–O23_Å": 4.0, "bonded": "Zr to 3 Si and 3 Zr; C to 1 Zr; H to 1 Zr; O to 1 Si"}}, "at_the_top": {"bonds_to_the_slab_Å": {"Zr1–Si(s)": [2.75, 2.78, 3.19, 3.33], "Zr1–Zr(s)": [3.24, 3.42], "C2–Zr(s)": [2.58], "H3–Zr(s)": [2.3], "O23–Si(s)": [1.73]}, "own_bonds_Å": {"Zr1–C2": 2.34, "Zr1–C10": 2.56, "C6–C10": 1.5, "Zr1–C11": 2.56, "C10–C11": 1.42, "Zr1–C13": 2.54, "C11–C13": 1.42, "Zr1–C15": 2.49, "C13–C15": 1.42, "Zr1–C17": 2.5, "C10–C17": 1.43, "C15–C17": 1.42, "C19–O23": 1.43}, "bader_charge_e": -0.16, "bader_charges_e": {"Zr1": 1.7, "C2": -0.56, "C6": 0.03, "C10": -0.11, "C11": -0.16, "C13": -0.14, "C15": -0.16, "C17": -0.16, "C19": 0.48, "O23": -1.34}, "work_function_eV": {"clean": 4.93, "with_it": 4.2}, "d_band_centre_of_the_bonded_atoms_when_clean_eV": 1.31, "largest_move_of_a_slab_atom_Å": 0.25, "wavenumbers_cm-1": "68i 44 53 66 76 99 107 123 130 147 152 188 196 234 249 278 312 326 343 344 413 463 505 597 602 616 625 779 791 833 837 876 922 965 998 1011 1023 1037 1059 1122 1143 1195 1222 1230 1332 1343 1364 1376 1379 1395 1411 1430 1435 1438 1448 1477 2764 2897 2926 2933 2965 2984 2992 3000 3011 3110 3125 3135 3146", "structure_Å": "Zr1 0.00 0.00 1.22; C2 2.24 -0.61 1.52; H3 3.07 -1.09 0.95; H4 2.73 0.09 2.21; H5 1.89 -1.50 2.09; C6 0.08 -2.88 3.42; H7 -0.15 -3.53 2.56; H8 -0.36 -3.34 4.32; H9 1.17 -2.85 3.55; C10 -0.50 -1.51 3.22; C11 -1.76 -1.22 2.62; H12 -2.42 -1.95 2.16; C13 -2.02 0.17 2.75; H14 -2.91 0.69 2.41; C15 -0.90 0.76 3.40; H16 -0.79 1.82 3.64; C17 0.03 -0.28 3.70; H18 0.99 -0.15 4.20; C19 1.54 3.33 2.78; H20 0.70 4.03 2.60; H21 2.48 3.90 2.74; H22 1.43 2.89 3.79; O23 1.54 2.27 1.82; Si(s) -0.29 -0.30 -1.95; Zr(s) -0.39 2.41 -1.17; Zr(s) 2.38 -0.06 -0.99; Si(s) 0.46 -2.14 -0.44; Si(s) -2.17 0.42 -0.47; Si(s) 2.03 2.43 0.17"}}, "notes": ["Whatever has over nine atoms other than H is in a wider cell than the rest. Each energy is taken against its own cell's clean slab."], "run_times": ["a search for a fragment's poses with the learned potential PET-MAD (113 atoms): 1,226 s on 16 vCPUs (AMD EPYC).", "a search for a step's saddles with the learned potential PET-MAD (113 atoms): 1,287 s on 16 vCPUs (AMD EPYC).", "rev-vdW-DF2 search for a saddle and its ends in our DFT code, with the learned potential PET-MAD choosing the steps (113 atoms): 1,253 s on 16 vCPUs (AMD EPYC).", "rev-vdW-DF2 relaxation of a slab in our DFT code (90 atoms): 52 s on 16 vCPUs (AMD EPYC).", "rev-vdW-DF2 single point on a slab in our DFT code, with a search for lower electronic states, 3 runs (90 to 113 atoms): 38 to 400 s each on 16 vCPUs (AMD EPYC, Intel Xeon).", "r²SCAN+rVV10 single point on a slab in our DFT code, with a search for lower electronic states, 2 runs (90 to 113 atoms): 129 to 244 s each on 16 vCPUs (AMD EPYC, Intel Xeon).", "optB88-vdW single point on a slab in our DFT code, with a search for lower electronic states, 2 runs (90 to 113 atoms): 42 to 61 s each on 16 vCPUs (Intel Xeon).", "RPBE single point on a slab in our DFT code, with a search for lower electronic states, 2 runs (90 to 113 atoms): 29 to 39 s each on 16 vCPUs (AMD EPYC).", "searches for saddles and their ends with a learned potential, and not DFT (113 atoms): 27 s on one shared H100.", "rev-vdW-DF2 force constants of an adsorbate by finite differences in our DFT code, 4 runs (113 atoms): 495 to 1,602 s each on 16 vCPUs (AMD EPYC, Intel Xeon)."]}